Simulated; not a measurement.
{"formula": "Tl2US4", "space_group": "Pbam", "property": "effective masses", "method": {"name": "r²SCAN+rVV10 without spin–orbit coupling or phonons, as the bare bands' conductivity masses, averaged over each edge's carriers at 300 K", "program": "The DFT code and BoltzTraP2 26.3.1"}, "notes": ["A carrier's mass is the harmonic mean over directions.", "The distance to the next band is the least at one k-point, among the states within 0.1 eV of the edge.", "Values are capped at 50 mₑ. A heavier mass is only rough, and the interpolation's noise can make it far too light.", "In reality an actinide's 5f bands are much changed by spin–orbit coupling and by correlation, which are left out, so the figures for any edge that is made of them are only a rough guide.", "Coordinates of k are in the reciprocal axes of the conventional cell.", "The remaining notes are on the crystal's structure and ground state.", "The ground state's two gaps alone don't show whether spin–orbit coupling has inverted the bands.", "Without spin–orbit coupling, a narrow gap in r²SCAN+rVV10 of a compound of Sb, Te, Hg or Tl can be too wide as well as too narrow.", "With spin–orbit coupling a gap in r²SCAN+rVV10 is usually too narrow, unless the bands are inverted, so it needn't be nearer the real one than the gap without."], "caution": "Some of these results are doubtful; see the notes after them.", "structure": {"cell": {"a": 8.135, "b": 11.665, "c": 4.04}, "sites": [["Tl", "4g", 0.0795, 0.3287, 0], ["U", "2b", 0, 0, 0.5], ["S", "4g", 0.1839, 0.0626, 0], ["S", "4h", 0.1339, 0.8114, 0.5]], "relaxed_in": "r²SCAN+rVV10", "starting_structure": "a calculated one from the Open Quantum Materials Database"}, "values": {"electron_mass_mₑ": 3.3, "electron_masses_by_direction_mₑ": {"along c": 1.2, "along a": 32, "along b": "over 50"}, "electron_density_of_states_mass_mₑ": 8.9, "effective_density_of_conduction_states_at_300_K_per_cm3": 6.7e+20, "conduction_bottom_at": "zone-boundary point k = (0.5, 0.5, 0.5)", "distance_to_the_next_conduction_band_eV": 0.0, "hole_mass_mₑ": 1.0, "hole_masses_by_direction_mₑ": {"along a": 0.86, "along b": 1.1, "along c": 1.2}, "hole_density_of_states_mass_mₑ": 1.1, "effective_density_of_valence_states_at_300_K_per_cm3": 2.8e+19, "valence_top_at": "zone-boundary point k = (0, 0, 0.5)", "distance_to_the_next_valence_band_eV": 0.07}, "ground_state": {"method": "r²SCAN+rVV10", "program": "dft", "energy_above_hull_meV_per_atom": 41, "magnetic_order": "none"}, "notes_on_the_results": {"notes": ["Electrons, whose edge lies at the zone-boundary point k = (0.5, 0.5, 0.5): 1.16 mₑ along c, 32.5 along a and 140 along b, with a harmonic mean of 3.32. Their density-of-states mass, with all bands and valleys, is 8.89 mₑ. Two bands meet at the edge, to within 5 meV.", "HSE06 puts the valence top at Γ, so the holes' masses may differ from these."], "on_the_method": {"known_error": "We have no test on bands as narrow as its electrons', whose masses depend strongly on the functional, and whose real carriers often hop as small polarons."}}, "run_times": {"this_property": ["r²SCAN+rVV10 single point with band energies, 6 runs (14 atoms, 60 k-points): from 7 s (bands at 26 k-points) to 36 s (bands at 320 k-points) on 16 vCPUs, summing to 1.8 min.", "BoltzTraP2, band interpolation and Boltzmann transport (14 atoms, 11 bands, 488 irreducible k-points): 16 s on 4 vCPUs (AMD EPYC).", "Together these used 29 vCPU-minutes."]}}